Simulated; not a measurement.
{"formula": "Pb2AcAgS4", "space_group": "Cmcm", "property": "relaxed structure and formation energy", "method": {"name": "r²SCAN+rVV10", "program": "dft", "known_error": "On compounds with a large volume per atom in our tests, it missed measured formation enthalpies by 0.06 eV per atom and volumes by 1.7% on average."}, "notes": ["A learned potential took the relaxation's first steps, and DFT finished it. No distortion of lower symmetry was looked for, except any that an order of spins or orbitals brings, so the crystal may be unstable against one.", "The values with spin–orbit coupling rest on a further run, with no atom moved. All the others leave it out. In our tests on four compounds of Pb, formation energies lay 0.12 eV per atom below measured enthalpies on average without the coupling, and 0.03 below with it.", "The hull is built from a list of measured and predicted phases of these elements, in the same method. Most of those were relaxed by a learned potential and then loosely by DFT, which in a few left the potential's cell as it was.", "In our tests the cohesive energies of 22 transition metals missed by 0.4 eV per atom on average, and a compound carries its elements' errors in proportion.", "Without spin–orbit coupling, which lowers free atoms of Tl, Pb, Bi and Po, the cohesive energy is too high.", "A label such as S1 counts that element's sites, in the structure's order.", "The formation energy is relative to fcc Ag, fcc Pb, fcc Ac and orthorhombic S₈.", "Our list of phases has no other structure of this formula, so none was compared.", "Actinium has no stable isotope, so this crystal is radioactive.", "r²SCAN+rVV10 puts Cu's and Ag's filled d levels too high, so such a compound's gap is typically 0.6 to 1.1 eV too narrow, and can close.", "With spin–orbit coupling a gap in r²SCAN+rVV10 is usually too narrow, so it needn't be nearer the real one than the gap without."], "structure": {"cell": {"a": 4.149, "b": 13.78, "c": 14.319}, "sites": [["Ag", "4c", 0, 0.1475, 0.25], ["Pb", "8f", 0, 0.37, 0.5546], ["Ac", "4c", 0, 0.8833, 0.25], ["S", "4a", 0, 0, 0], ["S", "4c", 0, 0.5391, 0.25], ["S", "8f", 0, 0.2844, 0.126]], "relaxed_in": "r²SCAN+rVV10", "before_relaxation": {"source": "a calculated one from the Alexandria database", "space_group": "Cmcm", "cell": {"a": 4.171, "b": 13.882, "c": 14.51}, "sites": [["Ag", "4c", 0, 0.1473, 0.25], ["Pb", "8f", 0, 0.3703, 0.5547], ["Ac", "4c", 0, 0.8821, 0.25], ["S", "4a", 0, 0, 0], ["S", "4c", 0, 0.5376, 0.25], ["S", "8f", 0, 0.2849, 0.1271]]}}, "values": {"formation_energy_eV_per_atom": -1.123, "energy_above_hull_meV_per_atom": 55, "cohesive_energy_eV_per_atom": 4.31, "band_gap_eV": 1.63, "gap_is_direct": true, "least_direct_gap_eV": 1.63, "density_g_per_cm3": 7.12, "volume_Å3_per_atom": 25.58, "magnetic_order": "none", "formation_energy_with_spin_orbit_eV_per_atom": -1.059, "band_gap_with_spin_orbit_eV": 1.21, "least_direct_gap_with_spin_orbit_eV": 1.21, "dimensions_of_bonding": 3, "is_polar": false, "nearest_neighbours_Å": {"Ag–S": 2.56, "Pb–S": 2.84, "Ac–S": 2.99}, "neighbours": {"Ag": "4 S (2 at 2.56 and 2 at 2.59 Å), 4 Pb at 3.49 Å and 1 Ac at 3.64 Å [AgS₄ tetrahedron, angles 87 to 115°]", "Pb": "6 S at 2.84 to 3.14 Å [PbS₆ octahedron, uneven bonds, angles 83 to 93°]", "Ac": "8 S (2 at 2.99, 4 at 3.05 and 2 at 3.92 Å), 3 Ag (1 at 3.64 and 2 at 3.86 Å) and 2 Ac at 4.15 Å", "S1": "4 Pb at 2.85 Å and 2 Ac at 3.92 Å", "S2": "2 Ag at 2.56 Å (109° apart), 2 Ac at 2.99 Å and 2 Pb at 3.07 Å", "S3": "1 Ag at 2.59 Å, 3 Pb (1 at 2.84 and 2 at 3.14 Å) and 2 Ac at 3.05 Å"}, "shortest_distances_of_other_pairs_Å": {"Pb–Pb": 3.91}, "lowest_mixture_of_other_formulas": [{"formula": "PbS", "space_group": "Fm-3m", "share_of_atoms": 0.5, "formation_energy_eV_per_atom": -0.671, "structure_is_from": "the Materials Project"}, {"formula": "AcAgS2", "space_group": "P2_1/c", "share_of_atoms": 0.5, "formation_energy_eV_per_atom": -1.686, "structure_is_from": "Alexandria"}], "energy_above_that_mixture_meV_per_atom": 55}, "notes_on_the_results": {"notes": ["Through its 4 S, Ag shares edges with 4 Pb and 3 Ac, and corners with 2 Ag (Ag–S–Ag 109°), 2 Pb and 2 Ac. Through its 6 S, Pb shares edges with 2 Ag, 5 Pb and 5 Ac, and corners with 1 Ag, 3 Pb (Pb–S–Pb 132 to 180°) and 2 Ac. Through its 8 S, Ac shares faces with 2 Ac, edges with 3 Ag and 10 Pb, and corners with 2 Ag, 4 Pb and 2 Ac.", "No moments survive from a start with parallel spins.", "The band gap is direct, at the zone-boundary point k = (0, 1, 0). Here k is in the reciprocal axes of the conventional cell."]}, "run_times": {"relaxation_and_ground_state": ["The learned potential PET-MAD, first guess at the structure, which DFT may not use (16 atoms): 13 s on 4 vCPUs (AMD EPYC).", "r²SCAN+rVV10 single point, 2 runs (16 atoms): 51 s (20 k-points) and 2.3 min (24 k-points, spin-polarised) on 4 vCPUs (Intel Xeon).", "r²SCAN+rVV10 single point (16 atoms, 96 k-points): 25 s on 16 vCPUs (Intel Xeon).", "r²SCAN+rVV10 relaxation (16 atoms, 24 k-points, 5 steps): 67 s on 16 vCPUs (Intel Xeon).", "r²SCAN+rVV10 single point with band energies (16 atoms, 24 k-points, bands at 60 k-points): 42 s on 16 vCPUs (Intel Xeon).", "r²SCAN+rVV10 single point with band energies (16 atoms, 24 k-points, bands at 5 k-points): 52 s on 4 vCPUs (Intel Xeon).", "r²SCAN+rVV10+SOC single point with band energies, 2 runs (16 atoms, 20 k-points): 2.8 min (bands at 10 k-points) and 9.3 min (with a search for the band edges over many further k-points) on 16 vCPUs (Intel Xeon).", "Together these used 4.1 vCPU-hours."]}}